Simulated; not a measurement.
{"formula": "La3O4At", "space_group": "P4/mmm", "property": "relaxed structure and formation energy", "method": {"name": "r²SCAN", "program": "our DFT code", "known_error": "On oxides and halides in our tests, it missed measured formation enthalpies by 0.07 eV per atom and volumes by 1% on average."}, "notes": ["A learned potential took the relaxation's first steps, and DFT finished it. No distortion of lower symmetry was looked for, except any that an order of spins or orbitals brings, so the crystal may be unstable against one.", "The values with spin–orbit coupling rest on a further run, with no atom moved. All the others leave it out. In our tests on six compounds, our DFT code and VASP differed by 0.01 eV per atom on average in the coupling's effect on the formation energy.", "The hull is built from a list of measured and predicted phases of these elements, in the same method. Most of those were relaxed by a learned potential and then loosely by DFT, which in a few left the potential's cell as it was.", "A label such as La1 counts that element's sites, in the structure's order.", "Our list of phases has no other structure of this formula, so none was compared.", "Nearly all the compounds of At from which the hull is built are copies of like elements' compounds, so a missing competing phase is likelier than usual.", "Spin–orbit coupling, left out unless a result names it, is strong in At. In our r²SCAN tests it raised four astatides' formation energies by 0.2 eV per At atom, lowered KAtF₄'s by as much, and narrowed the astatides' gaps by up to 0.9 eV.", "Astatine has no stable isotope, so this crystal is radioactive.", "The gap in r²SCAN is typically 20 to 30% too narrow, by our tests.", "With spin–orbit coupling a gap in r²SCAN is usually too narrow, so it needn't be nearer the real one than the gap without."], "values": {"formation_energy_eV_per_atom": -3.405, "energy_above_hull_meV_per_atom": 0, "band_gap_eV": 3.35, "gap_is_direct": true, "least_direct_gap_eV": 3.35, "density_g_per_cm3": 6.66, "volume_Å3_per_atom": 21.53, "magnetic_order": "none", "formation_energy_with_spin_orbit_eV_per_atom": -3.379, "band_gap_with_spin_orbit_eV": 2.79, "least_direct_gap_with_spin_orbit_eV": 2.96, "dimensions_of_bonding": 3, "is_polar": false, "nearest_neighbours_Å": {"La–O": 2.31, "La–At": 3.86}, "neighbours": {"La1": "8 O at 2.55 Å [LaO₈ cube]", "La2": "4 O at 2.31 Å, 4 La at 3.84 Å and 4 At at 3.86 Å [LaO₄At₄ square antiprism]", "O": "4 La (2 at 2.31 and 2 at 2.55 Å)", "At": "8 La at 3.86 Å"}, "lowest_mixture_of_other_formulas": [{"formula": "La2O3", "space_group": "P-3m1", "share_of_atoms": 0.625, "formation_energy_eV_per_atom": -3.683, "structure_is_from": "the Materials Project"}, {"formula": "LaOAt", "space_group": "P4/nmm", "share_of_atoms": 0.375, "formation_energy_eV_per_atom": -2.943, "structure_is_by_analogy": true}], "energy_above_that_mixture_meV_per_atom": 0}, "structure": {"cell": {"a": 4.161, "c": 9.948}, "sites": [["La", "1a", 0, 0, 0], ["La", "2h", 0.5, 0.5, 0.2487], ["O", "4i", 0, 0.5, 0.1481], ["At", "1b", 0, 0, 0.5]], "relaxed_in": "r²SCAN", "before_relaxation": {"source": "a guess, made by putting other elements into another crystal's structure, with its cell estimated from like compounds, by learned potentials and a fit to DFT's volumes", "space_group": "P4/mmm", "cell": {"a": 4.154, "c": 9.76}, "sites": [["La", "1a", 0, 0, 0], ["La", "2h", 0.5, 0.5, 0.2536], ["O", "4i", 0, 0.5, 0.1493], ["At", "1b", 0, 0, 0.5]]}}, "notes_on_the_results": {"notes": ["Through its 8 O, La1 shares edges with 12 La. Through its 4 O, La2 shares edges with 4 La, and corners with 4 La (La–O–La 129°). That count leaves out At.", "The formation energy is relative to double hcp La, O₂ molecules and solid At₂ (a calculated form, as the solid has never been made).", "The relaxed crystal is itself among the listed phases, one built by analogy with a form of La₃O₄I.", "No moments survive from a start with parallel spins.", "The band gap is direct, at M. The valence bands are as high at A, to within 0.01 eV."]}, "run_times": {"relaxation_and_ground_state": ["The learned potential PET-MAD, first guess at the structure, which DFT may not use (8 atoms): 10 s on 4 vCPUs (AMD EPYC).", "Our DFT code, r²SCAN single point, 3 runs (8 atoms): from 8 s (32 k-points) to 17 s (64 k-points, spin-polarised) on 4 vCPUs (Intel Xeon), summing to 35 s.", "Our DFT code, r²SCAN relaxation (8 atoms, 64 k-points, 9 steps): 38 s on 4 vCPUs (Intel Xeon).", "Our DFT code, r²SCAN single point with band energies, 2 runs (8 atoms, 64 k-points): 8 s (bands at 13 k-points) and 17 s (bands at 58 k-points) on 4 vCPUs (Intel Xeon).", "Our DFT code, r²SCAN+SOC single point with band energies (8 atoms, 32 k-points, bands at 10 k-points): 71 s on 4 vCPUs (Intel Xeon).", "Our DFT code, r²SCAN+SOC single point with band energies (8 atoms, 32 k-points, with a search for the band edges over many further k-points): 2.7 min on 16 vCPUs (Intel Xeon).", "Together these used 55 vCPU-minutes."]}}